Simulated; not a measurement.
{"formula": "Mg5Zn12Ga2", "space_group": "C2/m", "property": "electric field gradients and quadrupole couplings", "method": {"name": "r²SCAN", "program": "dft", "known_error": "In our tests on 74 crystals, 83 quadrupole couplings of various elements lay typically 10% from the measured ones, and within 25% four times in five, though small ones can be far off."}, "notes": ["The gradients are for atoms at rest. Vzz is the tensor's principal value of largest size. A coupling is the size of eQVzz/h, for the isotope's tabulated quadrupole moment Q (Stone, IAEA, INDC(NDS)-0833, 2021). A site's number counts its element's sites in the structure's order."], "caution": "Some of these results are doubtful; see the notes after them.", "values": {"sites": {"Mg1": {"Vzz_1e21_V_per_m2": 1.14, "asymmetry": 0.81, "isotope": "25Mg", "quadrupole_coupling_size_MHz": 5.51, "highest_NQR_line_MHz": 1.5}, "Mg2": {"Vzz_1e21_V_per_m2": 0.34, "asymmetry": 0.99, "isotope": "25Mg", "quadrupole_coupling_size_MHz": 1.66, "highest_NQR_line_MHz": 0.439}, "Mg3": {"Vzz_1e21_V_per_m2": -1.11, "asymmetry": 0.54, "isotope": "25Mg", "quadrupole_coupling_size_MHz": 5.34, "highest_NQR_line_MHz": 1.52}, "Zn1": {"Vzz_1e21_V_per_m2": 2.59, "asymmetry": 0.52, "isotope": "67Zn", "quadrupole_coupling_size_MHz": 7.63, "highest_NQR_line_MHz": 2.18}, "Zn2": {"Vzz_1e21_V_per_m2": 1.33, "asymmetry": 0.27, "isotope": "67Zn", "quadrupole_coupling_size_MHz": 3.94, "highest_NQR_line_MHz": 1.16}, "Zn3": {"Vzz_1e21_V_per_m2": 2.95, "asymmetry": 0.65, "isotope": "67Zn", "quadrupole_coupling_size_MHz": 8.71, "highest_NQR_line_MHz": 2.44}, "Zn4": {"Vzz_1e21_V_per_m2": -3.97, "asymmetry": 0.81, "isotope": "67Zn", "quadrupole_coupling_size_MHz": 11.7, "highest_NQR_line_MHz": 3.19}, "Ga": {"Vzz_1e21_V_per_m2": -1.97, "asymmetry": 0.61, "Vzz_axis": "at 36° to its shortest bond (to Zn)", "isotope": "69Ga", "quadrupole_coupling_size_MHz": 8.15, "highest_NQR_line_MHz": 4.32}}}, "structure": {"cell": {"a": 15.326, "b": 6.588, "c": 6.328, "beta": 92.18}, "sites": [["Mg", "2a", 0, 0, 0], ["Mg", "4i", 0.2456, 0, 0.9342], ["Mg", "4i", 0.2948, 0, 0.4557], ["Zn", "4i", 0.1197, 0, 0.6003], ["Zn", "4i", 0.4534, 0, 0.8181], ["Zn", "8j", 0.112, 0.3049, 0.8544], ["Zn", "8j", 0.1425, 0.1912, 0.2488], ["Ga", "4h", 0, 0.2738, 0.5]], "relaxed_in": "r²SCAN", "starting_structure": "a calculated one from the Alexandria database"}, "ground_state": {"method": "r²SCAN", "program": "dft", "energy_above_hull_meV_per_atom": 109, "magnetic_order": "none"}, "notes_on_the_results": {"notes": ["At Ga, a coarser mesh of k-points changes the gradient by 5%.", "By Löwdin's projections, Ga's p orbital along the axis of Vzz holds 1.18 electrons, and the two across it 1.02 each on average. These counts move charge from anions to cations, so they compare only between sites with like neighbours, and to about 0.03 electron. In our tests an imbalance of under 0.2 electron followed the gradient poorly.", "At Mg1, Mg2, Mg3, Zn1, Zn2, Zn3 and Zn4, a coarser mesh of k-points may change the gradient by up to a quarter, or by 0.04 × 10²¹ V/m² where it is small.", "Where the asymmetry is near 1, Vzz's sign and axis say little."]}, "run_times": {"this_property": ["r²SCAN single point with electric field gradients, 2 runs (19 atoms): 39 s (320 k-points) and 93 s (600 k-points) on 16 vCPUs (Intel Xeon).", "r²SCAN single point (19 atoms, 288 k-points): 60 s on 16 vCPUs (Intel Xeon).", "Together these used 51 vCPU-minutes."]}}